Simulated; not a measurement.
{"material": "amorphous SiO₂/largely crystalline HfO₂ with an oxide layer of 50% Ge and 50% Ti", "family": "dipole layers between amorphous silica and largely crystalline hafnia", "design": {"dopant": "Ge", "codopant": "Ti", "share": 50}, "added_cations_1e14_per_cm2": {"Ge": 3.63, "Ti": 3.63}, "method": "Learned potentials made this structure. NEP89 quenched the two films, and PET-MAD relaxed them, and then, with every mass set to 25 u, melted the middle of the stack at 5000 K, held it at 3200 K for 4.5 ps, cooled it to 1400 K in 9 ps and then to 100 K, and relaxed it. r²SCAN at 500 eV (PAW, Γ point, dipole correction) then relaxed it for up to 12 steps, towards 0.12 eV/Å. Atoms tagged 0 stayed where the potentials put them, and those tagged 2 moved as one body. The undoped stacks' and crystalline oxides' values were calculated beforehand in the DFT code, with the same PAW files. A threshold shift is the vacuum step of a blank, which is the same stack with a layer of HfO₂, less this stack's.", "check_against_measurements": "This method missed its check: for six elements, differences between mean shifts were 0.32 V off, where 0.25 was allowed and predicting no change gives 0.44. That supports a large change's direction, and not its size. The other quantities are unchecked. No measured shift was compared for Ge. Measured with Ti alone, in other stacks: about +0.25 V for 1 nm of its oxide (Maeng et al., Applied Physics Letters 96, 082905, 2010).", "limits": "There is no silicon channel, gate metal or fixed charge, and the layer was put at the interface by hand. The potentials have no explicit long-range electrostatics. PET-MAD's energies favour large dipoles more than r²SCAN's do, so it probably exaggerates differences between layers. The slab's free faces can set its gap. The melt's height is fixed by an assumed volume for each oxide, which the added thickness mostly repeats.", "note": "This is one small glass. Its step scatters from glass to glass by 0.6 to 1.2 V, depending on the layer, so only the mean of many is a prediction. A state's shares are as the DFT code divides it among the atoms, and another division would give other shares.", "zero_of_the_shifts": "The blank only adds HfO₂ to HfO₂, which should shift nothing, yet its vacuum step lies 0.26 ± 0.05 V from that of the stack with no layer, for an unknown cause. So the zero of these shifts is unsure by about that much, and those from the blank were mostly more negative than the measured ones. This layer's mean shift is negative from the blank and positive from the stack with no layer, so the calculation doesn't show which way it moves a threshold.", "threshold_shift_of_all_cells_V": {"mean": -0.12, "standard_error": 0.07, "cells": 124, "mean_from_the_stack_with_no_layer": 0.134}, "r2SCAN": {"vacuum_step_hafnia_less_silica_eV": -2.559, "slab_gap_eV": 2.173, "highest_filled_state_shares": {"O": 0.95, "Si": 0.04, "Hf": 0.0, "Ti": 0.0, "Ge": 0.01}, "lowest_empty_state_shares": {"O": 0.2, "Si": 0.0, "Hf": 0.02, "Ti": 0.73, "Ge": 0.04}, "threshold_shift_V": 1.543, "largest_force_left_eV_per_angstrom": 0.107, "dopants": {"Ge": {"effective_coordination_number": 4.29, "oxygen_bond_angstrom": 1.8, "share_of_its_oxygens_on_Si": 0.13, "share_of_its_oxygens_on_Hf": 0.53}, "Ti": {"effective_coordination_number": 4.24, "oxygen_bond_angstrom": 1.86, "share_of_its_oxygens_on_Si": 0.22, "share_of_its_oxygens_on_Hf": 0.5}}, "Si_O_Si_bridges": 45, "oxygens_on_one_Si": 7, "O_O_bonds": 0}, "structure_from_the_learned_potentials": {"cell_angstrom": [10.5, 10.5, 29.0], "elements": "O Si O O O Si Si Si Si O O Si O O O O Si O O O O O O Si O Si O O O O O Si O O O O Si O O Si O O Si O Si Si O O O Si Si Si Si O Si Si O Si O O O Si Si O O O O O O O O O O Hf O O O Hf Hf Hf O O O Hf O O O O Hf Hf Hf Hf O Hf Hf O O O O O Hf Hf O O O Hf Hf Hf O O O O O O O Hf O O O O O O O Hf O O Hf Hf Hf O O Hf O O O O Hf O O O O O O Hf O O O O Ti O Ge Ti O Ge O Ge O Ti O O O O Ge O O Ti O O", "tags": "100111011111110000011000110101110111101010111000010100011101000001110001222211122121211111112122112221212221222211121112211212122111221122112212111111111111111111111111", "positions_angstrom": [[5.013, 9.986, 11.848], [4.524, 10.298, 5.824], [1.972, 4.996, 6.37], [3.35, 0.001, 9.848], [4.654, 5.555, 10.312], [4.403, 2.704, 11.956], [3.104, 3.962, 6.94], [9.657, 6.309, 11.81], [5.958, 8.999, 10.978], [1.032, 8.451, 10.345], [8.512, 6.41, 12.987], [0.886, 8.677, 12.079], [3.41, 1.428, 12.094], [7.715, 3.098, 10.646], [4.598, 0.019, 7.462], [3.506, 0.895, 5.161], [0.924, 6.164, 6.836], [7.426, 4.479, 6.217], [9.435, 8.549, 8.534], [3.663, 3.785, 12.94], [7.52, 9.142, 11.248], [1.912, 10.171, 6.766], [0.801, 6.593, 8.405], [9.848, 1.529, 6.168], [0.498, 7.022, 12.361], [7.052, 6.24, 13.688], [3.828, 8.836, 5.6], [8.104, 0.951, 12.171], [4.62, 3.964, 6.273], [2.005, 7.788, 16.324], [4.486, 3.048, 10.357], [0.003, 7.662, 9.398], [3.237, 8.404, 8.119], [5.926, 2.452, 12.484], [6.089, 5.404, 12.662], [7.237, 5.667, 10.352], [3.481, 10.433, 11.471], [7.57, 10.186, 7.418], [8.479, 3.227, 13.188], [2.565, 8.672, 6.644], [10.038, 9.672, 11.984], [9.697, 3.078, 6.575], [7.519, 2.444, 12.116], [2.986, 5.073, 15.197], [5.914, 6.026, 11.178], [2.15, 1.126, 6.044], [9.974, 0.565, 7.482], [9.91, 5.659, 6.452], [6.497, 2.114, 6.804], [4.653, 4.301, 9.325], [7.138, 0.727, 6.234], [8.71, 10.237, 11.298], [8.919, 4.444, 6.923], [8.658, 4.427, 8.542], [4.135, 9.626, 8.747], [8.356, 4.506, 10.128], [5.525, 9.126, 9.421], [2.634, 3.824, 14.193], [6.092, 4.233, 8.42], [2.396, 9.46, 12.108], [2.488, 2.455, 6.94], [8.942, 10.105, 8.3], [6.124, 3.7, 6.876], [1.508, 7.546, 6.162], [8.492, 1.073, 5.389], [5.572, 7.541, 11.46], [8.864, 0.274, 9.772], [9.381, 7.046, 10.396], [3.309, 4.565, 8.406], [6.03, 0.002, 5.288], [0.724, 1.404, 5.311], [9.602, 4.773, 11.185], [3.603, 2.65, 22.021], [5.353, 3.767, 22.302], [0.106, 5.177, 21.82], [5.347, 5.138, 23.771], [1.997, 6.526, 19.981], [7.193, 0.302, 19.728], [7.065, 5.184, 19.44], [7.106, 1.184, 23.412], [7.104, 10.427, 21.83], [5.202, 1.859, 16.318], [1.852, 10.388, 23.784], [5.133, 2.58, 18.342], [7.101, 7.901, 22.013], [3.627, 9.082, 18.345], [1.828, 9.262, 20.182], [0.302, 9.447, 18.096], [1.827, 7.988, 18.539], [3.534, 0.04, 19.734], [0.191, 5.406, 19.819], [1.76, 2.756, 18.501], [3.592, 5.178, 21.821], [7.383, 3.877, 16.219], [8.857, 3.766, 22.305], [8.85, 5.14, 23.772], [1.803, 1.326, 19.925], [5.378, 3.924, 20.113], [8.859, 10.388, 23.782], [5.354, 10.388, 23.785], [5.351, 9.018, 22.312], [3.631, 5.303, 19.665], [3.6, 10.426, 21.828], [9.5, 4.271, 15.559], [0.106, 2.651, 22.023], [3.597, 6.429, 23.406], [1.854, 3.768, 22.309], [0.003, 0.24, 19.735], [0.105, 10.428, 21.824], [0.1, 7.902, 22.016], [5.357, 2.331, 23.832], [1.846, 7.581, 23.836], [8.871, 4.505, 20.187], [10.308, 7.103, 18.908], [5.406, 9.255, 20.178], [3.605, 1.181, 23.412], [5.297, 6.44, 19.732], [3.294, 1.343, 17.911], [7.012, 9.518, 18.044], [1.856, 2.33, 23.839], [5.351, 7.578, 23.834], [9.513, 7.052, 16.483], [2.787, 2.475, 15.142], [7.098, 6.431, 23.401], [1.731, 3.973, 20.149], [7.096, 5.177, 21.816], [5.526, 8.04, 18.526], [8.852, 9.019, 22.308], [0.106, 1.18, 23.412], [6.092, 4.288, 17.726], [6.994, 5.322, 15.022], [8.93, 8.383, 17.981], [7.108, 2.652, 22.018], [8.847, 7.581, 23.833], [0.938, 8.87, 13.879], [0.628, 4.647, 17.868], [1.849, 9.019, 22.309], [3.599, 7.902, 22.022], [5.213, 1.225, 19.831], [3.456, 3.823, 18.246], [1.85, 5.139, 23.782], [8.855, 2.331, 23.839], [8.852, 9.286, 19.986], [0.1, 6.433, 23.406], [3.377, 6.476, 17.926], [10.384, 1.518, 14.961], [3.703, 7.729, 14.469], [8.895, 1.324, 19.959], [3.453, 6.606, 16.068], [3.868, 10.025, 14.985], [2.275, 8.999, 14.916], [7.239, 0.588, 16.439], [6.368, 9.964, 15.361], [9.833, 5.407, 16.877], [7.798, 2.038, 15.556], [0.084, 0.471, 16.383], [8.425, 4.757, 17.73], [3.579, 1.13, 15.985], [8.997, 10.158, 16.549], [1.075, 3.816, 13.723], [0.259, 1.568, 17.779], [1.74, 10.439, 16.028], [5.297, 8.613, 14.958], [5.166, 7.618, 16.483], [6.477, 7.718, 14.022], [9.971, 3.07, 14.214], [7.015, 1.628, 18.079], [7.434, 7.055, 18.659]]}, "structure_after_r2SCAN": {"cell_angstrom": [10.5, 10.5, 29.0], "elements": "O Si O O O Si Si Si Si O O Si O O O O Si O O O O O O Si O Si O O O O O Si O O O O Si O O Si O O Si O Si Si O O O Si Si Si Si O Si Si O Si O O O Si Si O O O O O O O O O O Hf O O O Hf Hf Hf O O O Hf O O O O Hf Hf Hf Hf O Hf Hf O O O O O Hf Hf O O O Hf Hf Hf O O O O O O O Hf O O O O O O O Hf O O Hf Hf Hf O O Hf O O O O Hf O O O O O O Hf O O O O Ti O Ge Ti O Ge O Ge O Ti O O O O Ge O O Ti O O", "tags": "100111011111110000011000110101110111101010111000010100011101000001110001222211122121211111112122112221212221222211121112211212122111221122112212111111111111111111111111", "positions_angstrom": [[4.99, 9.913, 11.876], [4.524, 10.298, 5.824], [1.972, 4.996, 6.37], [3.348, -0.017, 9.861], [4.657, 5.492, 10.343], [4.428, 2.654, 11.92], [3.104, 3.962, 6.94], [9.695, 6.264, 11.776], [5.945, 8.958, 10.977], [1.033, 8.442, 10.334], [8.572, 6.346, 12.972], [0.881, 8.629, 12.054], [3.43, 1.387, 12.102], [7.734, 3.057, 10.629], [4.598, 0.019, 7.462], [3.506, 0.895, 5.161], [0.924, 6.164, 6.836], [7.426, 4.479, 6.217], [9.435, 8.549, 8.534], [3.714, 3.746, 12.913], [7.5, 9.138, 11.251], [1.912, 10.171, 6.766], [0.801, 6.593, 8.405], [9.848, 1.529, 6.168], [0.55, 6.958, 12.314], [7.112, 6.182, 13.658], [3.828, 8.836, 5.6], [8.164, 0.936, 12.185], [4.62, 3.964, 6.273], [2.047, 7.726, 16.275], [4.501, 2.994, 10.326], [0.002, 7.657, 9.384], [3.237, 8.404, 8.119], [5.946, 2.392, 12.46], [6.126, 5.349, 12.661], [7.257, 5.632, 10.363], [3.475, 10.393, 11.478], [7.57, 10.186, 7.418], [8.469, 3.226, 13.176], [2.565, 8.672, 6.644], [10.016, 9.596, 11.988], [9.697, 3.078, 6.575], [7.538, 2.409, 12.098], [2.992, 5.011, 15.155], [5.926, 5.974, 11.178], [2.15, 1.126, 6.044], [9.974, 0.565, 7.482], [9.91, 5.659, 6.452], [6.497, 2.114, 6.804], [4.654, 4.273, 9.313], [7.138, 0.727, 6.234], [8.71, 10.202, 11.296], [8.919, 4.444, 6.923], [8.658, 4.427, 8.542], [4.135, 9.626, 8.747], [8.367, 4.471, 10.12], [5.516, 9.112, 9.426], [2.669, 3.767, 14.14], [6.092, 4.233, 8.42], [2.382, 9.432, 12.122], [2.488, 2.455, 6.94], [8.942, 10.105, 8.3], [6.124, 3.7, 6.876], [1.508, 7.546, 6.162], [8.492, 1.073, 5.389], [5.59, 7.492, 11.448], [8.869, 0.255, 9.78], [9.388, 7.031, 10.387], [3.309, 4.565, 8.406], [6.03, 0.002, 5.288], [0.724, 1.404, 5.311], [9.636, 4.734, 11.152], [3.632, 2.565, 21.938], [5.382, 3.682, 22.22], [0.136, 5.092, 21.738], [5.376, 5.052, 23.688], [2.024, 6.431, 19.897], [7.22, 0.208, 19.645], [7.105, 5.098, 19.346], [7.135, 1.099, 23.329], [7.133, 10.342, 21.747], [5.236, 1.709, 16.268], [1.881, 10.302, 23.701], [5.176, 2.481, 18.266], [7.13, 7.816, 21.93], [3.65, 9.0, 18.278], [1.854, 9.177, 20.106], [0.331, 9.356, 18.028], [1.852, 7.902, 18.47], [3.554, -0.037, 19.65], [0.216, 5.312, 19.732], [1.794, 2.674, 18.413], [3.621, 5.092, 21.738], [7.467, 3.81, 16.147], [8.886, 3.68, 22.222], [8.879, 5.055, 23.689], [1.828, 1.248, 19.848], [5.421, 3.833, 20.027], [8.888, 10.303, 23.699], [5.383, 10.303, 23.702], [5.38, 8.933, 22.229], [3.666, 5.211, 19.582], [3.629, 10.341, 21.745], [9.569, 4.18, 15.502], [0.135, 2.565, 21.94], [3.626, 6.344, 23.323], [1.883, 3.683, 22.226], [0.038, 0.153, 19.651], [0.134, 10.343, 21.741], [0.129, 7.817, 21.933], [5.386, 2.245, 23.749], [1.875, 7.496, 23.753], [8.902, 4.404, 20.119], [10.324, 7.016, 18.845], [5.433, 9.158, 20.102], [3.634, 1.096, 23.329], [5.335, 6.342, 19.652], [3.324, 1.252, 17.844], [7.02, 9.429, 17.964], [1.885, 2.245, 23.756], [5.38, 7.493, 23.751], [9.578, 6.99, 16.408], [2.827, 2.432, 15.111], [7.128, 6.346, 23.318], [1.757, 3.883, 20.068], [7.125, 5.091, 21.734], [5.555, 7.95, 18.451], [8.881, 8.933, 22.225], [0.135, 1.094, 23.329], [6.163, 4.176, 17.644], [7.064, 5.3, 15.018], [8.954, 8.302, 17.895], [7.137, 2.566, 21.935], [8.876, 7.495, 23.75], [0.92, 8.786, 13.863], [0.694, 4.576, 17.782], [1.878, 8.933, 22.226], [3.628, 7.816, 21.939], [5.238, 1.134, 19.758], [3.503, 3.726, 18.179], [1.879, 5.053, 23.7], [8.884, 2.246, 23.756], [8.878, 9.193, 19.903], [0.128, 6.347, 23.323], [3.433, 6.397, 17.861], [10.405, 1.457, 14.87], [3.723, 7.642, 14.394], [8.925, 1.222, 19.888], [3.485, 6.543, 16.004], [3.886, 9.928, 14.952], [2.29, 8.918, 14.85], [7.244, 0.51, 16.363], [6.397, 9.881, 15.278], [9.9, 5.345, 16.793], [7.827, 1.958, 15.506], [0.096, 0.408, 16.288], [8.496, 4.702, 17.664], [3.598, 1.039, 15.916], [9.017, 10.099, 16.504], [1.118, 3.761, 13.648], [0.29, 1.498, 17.69], [1.748, 10.364, 15.95], [5.321, 8.54, 14.869], [5.183, 7.565, 16.409], [6.537, 7.661, 13.979], [10.013, 3.014, 14.122], [7.06, 1.537, 18.026], [7.462, 6.973, 18.576]]}, "run_times": ["melt and quench of 2 cells with the learned potential PET-MAD, 64 runs (168 atoms): 2,103 to 5,665 s each on 4 vCPUs (AMD EPYC, Intel Xeon).", "r²SCAN relaxation, 126 runs (168 atoms): 106 to 608 s each on 16 vCPUs (AMD EPYC, Intel Xeon).", "HSE06 single point, 4 runs (168 atoms): 455 to 755 s each on 16 vCPUs (AMD EPYC)."]}